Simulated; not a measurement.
{"formula": "RbSrBO3", "space_group": "P6_3/mmc", "property": "effective masses", "method": {"name": "r²SCAN without spin–orbit coupling or phonons, as the bare bands' conductivity masses, averaged over each edge's carriers at 300 K", "program": "The DFT code and BoltzTraP2 26.3.1", "known_error": "In our tests against HSE06 with spin–orbit coupling, r²SCAN's mean masses were 8% off for the electrons of 12 semiconductors and 13% off for the holes of nine, which were mostly too light."}, "notes": ["A carrier's mass is the harmonic mean over directions.", "The distance to the next band is the least at one k-point, among the states within 0.1 eV of the edge.", "The remaining notes are on the crystal's structure and ground state.", "The gap in r²SCAN is typically 20 to 30% too narrow, by our tests."], "structure": {"cell": {"a": 5.715, "c": 6.638}, "sites": [["Rb", "2c", "1/3", "2/3", 0.25], ["Sr", "2a", 0, 0, 0], ["B", "2d", "1/3", "2/3", 0.75], ["O", "6h", 0.8073, 0.6146, 0.25]], "relaxed_in": "r²SCAN", "starting_structure": "a calculated one from the Alexandria database"}, "values": {"electron_mass_mₑ": 0.5, "electron_masses_by_direction_mₑ": {"in the ab plane": 0.65, "along c": 0.34}, "electron_density_of_states_mass_mₑ": 0.51, "effective_density_of_conduction_states_at_300_K_per_cm3": 9.3e+18, "conduction_bottom_at": "Γ", "distance_to_the_next_conduction_band_eV": 1.93, "hole_mass_mₑ": 2.4, "hole_masses_by_direction_mₑ": {"in the ab plane": 1.7, "along c": 12}, "hole_density_of_states_mass_mₑ": 3.2, "effective_density_of_valence_states_at_300_K_per_cm3": 1.4e+20, "valence_top_at": "Γ", "distance_to_the_next_valence_band_eV": 0.0}, "ground_state": {"method": "r²SCAN", "program": "dft", "energy_above_hull_meV_per_atom": 22, "magnetic_order": "none"}, "run_times": {"this_property": ["r²SCAN single point with band energies, 3 runs (12 atoms, 4×4×4 k-mesh): from 8 s (bands at 32 k-points) to 10 s (bands at 73 k-points) on 4 vCPUs (AMD EPYC), summing to 26 s.", "r²SCAN single point with band energies, 2 runs (12 atoms, 4×4×4 k-mesh, bands at 320 k-points): 9 to 10 s each on 16 vCPUs (AMD EPYC).", "BoltzTraP2, band interpolation and Boltzmann transport (12 atoms, 3 bands, 115 irreducible k-points): 4 s on 4 vCPUs (AMD EPYC).", "Together these used 7.1 vCPU-minutes."]}}